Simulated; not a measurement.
{"formula": "PtIn3", "space_group": "Pnma", "property": "Bader charges", "method": {"name": "r²SCAN, with Bader's analysis of the density", "program": "our DFT code", "known_error": "In our tests on over 100 crystals, our DFT code's and VASP's mean charges of an element differed by 0.01 e in the median, and by about 0.3 e at most, in perchlorates, where our DFT code's match a calculation with all the electrons."}, "notes": ["Sites are numbered by element in the order of the structure's list, and are given only where an element's atoms differ by 0.05 e or more.", "A Bader charge is not an oxidation state: in a salt it's usually smaller, and in an alloy it also counts how the atoms share the space.", "Our own script averages the atoms' charges, and gives any maximum of the density on a bond between two like atoms of a non-metal or metalloid to those atoms.", "Electrons between the atoms, as in an electride, count as an atom's unless the density has a maximum there.", "The values leave out spin–orbit coupling."], "values": {"mean_charges_e": {"Pt": -1.29, "In": 0.43}, "charges_of_unlike_sites_e": {"In1": 0.39, "In2": 0.45}, "mean_basin_volumes_Å3": {"Pt": 23.8, "In": 20.8}}, "structure": {"cell": {"a": 7.387, "b": 8.413, "c": 5.556}, "sites": [["Pt", "4c", 0.121, 0.25, 0.0559], ["In", "4c", 0.4981, 0.25, 0.9183], ["In", "8d", 0.1765, 0.5504, 0.8553]], "relaxed_in": "r²SCAN", "starting_structure": "a calculated one from the Alexandria database"}, "ground_state": {"method": "r²SCAN", "program": "our DFT code", "energy_above_hull_meV_per_atom": 72, "magnetic_order": "none"}, "notes_on_the_results": {"notes": ["The remaining notes are on the crystal's structure and ground state.", "Another structure of this formula, one from Alexandria in space group Cmcm, lies 20 meV per atom below the crystal."]}, "run_times": {"this_property": ["Our DFT code, r²SCAN single point with Bader charges (16 atoms, 280 k-points): 28 s on 16 vCPUs (Intel Xeon)."]}}